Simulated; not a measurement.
{"formula": "Ru2RhAl3", "space_group": "P4/mmm", "property": "relaxed structure and formation energy", "method": {"name": "r²SCAN", "program": "dft", "known_error": "On alloys and other crystals with few anions or none in our tests, it missed measured formation enthalpies by 0.05 eV per atom and volumes by 1.5% on average. Its competing phases and elements may have used any of our builds. Put on one zero, their energies agreed within 0.13 meV per atom in nine of ten, but about one magnetic run in fifty ended in another state."}, "notes": ["A learned potential took the relaxation's first steps, and DFT finished it. No distortion of lower symmetry was looked for, except any that an order of spins or orbitals brings, so the crystal may be unstable against one.", "The hull is built from a list of measured and predicted phases of these elements, in the same method. Most of those were relaxed by a learned potential and then loosely by DFT, which in a few left the potential's cell as it was.", "In our tests the cohesive energies of 22 transition metals missed by 0.4 eV per atom on average, and a compound carries its elements' errors in proportion.", "The states at the Fermi level are averaged over about 0.1 eV.", "A label such as Al1 counts that element's sites, in the structure's order.", "The formation energy is relative to hcp Ru, fcc Rh and fcc Al."], "values": {"formation_energy_eV_per_atom": -0.887, "energy_above_hull_meV_per_atom": 13, "cohesive_energy_eV_per_atom": 5.69, "band_gap_eV": 0.0, "states_at_fermi_level_per_eV_per_atom": 0.61, "unenhanced_sommerfeld_coefficient_mJ_per_K2_per_mol_of_atoms": 1.43, "density_g_per_cm3": 8.07, "volume_Å3_per_atom": 13.23, "magnetic_order": "none", "dimensions_of_bonding": 3, "is_polar": false, "nearest_neighbours_Å": {"Ru–Al": 2.56, "Rh–Al": 2.6}, "neighbours": {"Ru": "8 Al (4 at 2.56 and 4 at 2.58 Å), 5 Ru (4 at 2.98 and 1 at 2.99 Å) and 1 Rh at 2.98 Å", "Rh": "8 Al at 2.60 Å, 4 Rh at 2.98 Å and 2 Ru at 2.98 Å", "Al1": "8 Ru at 2.58 Å and 6 Al (2 at 2.95 and 4 at 2.98 Å)", "Al2": "4 Ru at 2.56 Å, 4 Rh at 2.60 Å and 6 Al (1 at 2.95, 4 at 2.98 and 1 at 3.06 Å)"}, "lowest_mixture_of_other_formulas": [{"formula": "RuRhAl2", "space_group": "Fm-3m", "share_of_atoms": 0.667, "formation_energy_eV_per_atom": -0.995, "structure_is_from": "the Materials Project"}, {"formula": "RuAl", "space_group": "Pm-3m", "share_of_atoms": 0.333, "formation_energy_eV_per_atom": -0.712, "structure_is_from": "the Materials Project"}], "energy_above_that_mixture_meV_per_atom": 13}, "structure": {"cell": {"a": 2.977, "c": 8.959}, "sites": [["Ru", "2g", 0, 0, 0.333], ["Rh", "1a", 0, 0, 0], ["Al", "1d", 0.5, 0.5, 0.5], ["Al", "2h", 0.5, 0.5, 0.1709]], "relaxed_in": "r²SCAN", "before_relaxation": {"source": "a calculated one from the Open Quantum Materials Database", "space_group": "P4/mmm", "cell": {"a": 3.006, "c": 9.027}, "sites": [["Ru", "2g", 0, 0, 0.333], ["Rh", "1a", 0, 0, 0], ["Al", "1d", 0.5, 0.5, 0.5], ["Al", "2h", 0.5, 0.5, 0.1709]]}}, "notes_on_the_results": {"notes": ["Another structure of this formula, one built by analogy with a form of LiRu₂Al₃, in space group Cmmm, lies 6 meV per atom below the crystal. That structure has a formation energy of −0.893 eV per atom and 13.2 Å³ per atom, and is listed with 6 atoms in its primitive cell. On its own mesh of k-points, that structure's gap is zero in r²SCAN.", "No lower state came from starting with parallel or opposed spins."]}, "run_times": {"relaxation_and_ground_state": ["The learned potential PET-MAD, first guess at the structure, which DFT may not use (6 atoms): 15 s on 4 vCPUs (AMD EPYC).", "r²SCAN single point, 12 runs: from 6 s (6 atoms, 392 k-points, light settings) to 20 s (12 atoms, 200 k-points, spin-polarised, light settings) on 4 vCPUs (AMD EPYC), summing to 2.1 min.", "r²SCAN relaxation (6 atoms, 486 k-points, 5 steps): 10 s on 4 vCPUs (AMD EPYC).", "r²SCAN single point with band energies (6 atoms, 588 k-points, bands at 247 k-points): 9 s on 4 vCPUs (AMD EPYC).", "Together these used 11 vCPU-minutes."]}}